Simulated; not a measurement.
{"formula": "Sc8Zr4In", "space_group": "C2/m", "property": "Bader charges", "method": {"name": "r²SCAN, with Bader's analysis of an all-electron density by linearised augmented plane waves (LAPW), on the structure that was relaxed by PAW", "program": "The DFT code, after a first analysis in the DFT code", "known_error": "LAPW is used since a first analysis by PAW showed a very flat density between the atoms. There a small change of the density can create, remove or multiply the electrons outside the atoms, and the DFT code warns that even a small error or strain can change an atom's charge by over 1 e. We give no figure for LAPW's own error, and these values are for one functional, one volume and one k-mesh, and for its default basis. A larger basis can still change or remove a faint maximum."}, "notes": ["Sites are numbered by element in the order of the structure's list, and are given only where an element's atoms differ by 0.05 e or more.", "A Bader charge is not an oxidation state: in a salt it's usually smaller, and in an alloy it also counts how the atoms share the space.", "Our own script averages the atoms' charges, and gives any maximum of the density on a bond between two like atoms of a non-metal or metalloid to those atoms.", "Electrons between the atoms, as in an electride, count as an atom's unless the density has a maximum there."], "caution": "The crystal's structure or ground state is in some doubt; see the notes after the results.", "values": {"mean_charges_e": {"Sc": 0.9, "Zr": -1.36, "In": -1.67}, "charges_of_unlike_sites_e": {"Sc1": 0.92, "Sc2": 0.94, "Sc3": 0.89, "Sc4": 0.85, "Zr1": -1.78, "Zr2": -0.95}, "mean_basin_volumes_Å3": {"Sc": 16.5, "Zr": 35.5, "In": 35.0}, "electrons_outside_the_atoms_per_formula_unit": 0.07}, "structure": {"cell": {"a": 15.654, "b": 3.217, "c": 12.81, "beta": 106.26}, "sites": [["Sc", "4i", 0.2589, 0, 0.2965], ["Sc", "4i", 0.3169, 0, 0.947], ["Sc", "4i", 0.4333, 0, 0.777], ["Sc", "4i", 0.4601, 0, 0.3876], ["Zr", "4i", 0.1203, 0, 0.8237], ["Zr", "4i", 0.1557, 0, 0.4724], ["In", "2a", 0, 0, 0]], "relaxed_in": "r²SCAN", "starting_structure": "a calculated one from the Alexandria database"}, "ground_state": {"method": "r²SCAN", "program": "dft", "energy_above_hull_meV_per_atom": 90, "magnetic_order": "ferromagnetic", "kind_of_order_is_decided_in_this_method": false}, "notes_on_the_results": {"notes": ["The density has maxima away from the nuclei, whose 0.07 electrons per formula unit belong to no atom.", "Those maxima are faint: on the way to a nearby nucleus the density falls by at most 0.069%. The charges of a formula unit's atoms add up to the electrons outside the atoms, and so depend on them too.", "No other run in this record confirms LAPW's figures.", "The LAPW run was spin-polarised, and its cell of 13 atoms ended with an absolute magnetisation of 0.91 μB, for the first analysis's 0.84. Its warning lost_moment compares with the moments that it began with.", "The remaining notes are on the crystal's structure and ground state.", "The magnetic order is undecided, since the lowest states are too close to rank with confidence. DFT often gives a metal weak moments that the real one lacks, so this one's may not be real."]}, "run_times": {"this_property": ["r²SCAN single point with Bader charges (13 atoms, 324 k-points, spin-polarised): 79 s on 16 vCPUs (AMD EPYC).", "r²SCAN all-electron LAPW single point with Bader charges (13 atoms, 324 k-points, spin-polarised): 24 min on 4 vCPUs (Intel Xeon).", "Together these used 2.0 vCPU-hours."]}}